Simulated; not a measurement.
{"formula": "K2SrMgSb2", "space_group": "Pmc2_1", "property": "orbital make-up of the electronic states", "method": {"name": "r²SCAN+rVV10, with Löwdin's projections of the states", "program": "our DFT code", "known_error": "In our tests on 61 crystals, our DFT code and VASP agreed within 0.05 eV on a centre and 1 point on a share nine times in ten, but another choice of orbitals often changes a share by 10 to 60% of itself, and typically moves a centre by 0.1 eV, or by 0.3 for an early metal's d and 0.7 for a metal's p."}, "notes": ["Our DFT code projects the states on free atoms' orbitals, made orthogonal by Löwdin's method, and our own script averages over energy, so counts and shares are approximate.", "A shell's centre is the mean energy of the middle 80% of its filled states, over all its element's atoms, and its marks are the means around their 10% and 90% points. Its count includes its share of the bonds, so a formally empty shell has one too.", "Energies are from the valence-band top, and states are counted down to −17 eV. A shell may have gaps between its marks, so its centre is a mean and needn't be a level. Weight in a distant band can pull a mark far out, and the centre too.", "The shares of the highest filled and the lowest empty state are means over any states that are degenerate with them. Those within 0.3 eV can differ, since a flatter band nearby can outweigh that state.", "The empty d shell of Sr is projected on for the shares, and not for the counts.", "The d shell of Sr is wide enough to take in part of the neighbours' states, so its weight in the filled states can be too high.", "These states are calculated without spin–orbit coupling, which would split Sb 5p.", "The remaining notes are on the crystal's structure and ground state.", "Without spin–orbit coupling, a narrow gap in r²SCAN+rVV10 of a compound of Sb, Te, Hg or Tl can be too wide as well as too narrow.", "With spin–orbit coupling a gap in r²SCAN+rVV10 is usually too narrow, so it needn't be nearer the real one than the gap without."], "caution": "Some of these results are doubtful; see the notes after them.", "structure": {"cell": {"a": 4.988, "b": 9.792, "c": 8.183}, "sites": [["K", "2a", 0, 0.1589, 0], ["K", "2b", 0.5, 0.0773, 0.3103], ["Sr", "2a", 0, 0.4534, 0.3335], ["Mg", "2b", 0.5, 0.325, 0.6796], ["Sb", "2a", 0, 0.1895, 0.5894], ["Sb", "2b", 0.5, 0.3917, 0.0458]], "relaxed_in": "r²SCAN+rVV10", "starting_structure": "a calculated one, made by putting other elements into a structure from the Materials Project or the Crystallography Open Database and relaxing it with the learned potential PET-OMat"}, "values": {"filled_shells": {"K 3p": {"electrons_per_atom": 6.0, "centre_eV": -14.9, "lower_mark_eV": -15.2, "upper_mark_eV": -14.6}, "Sb 5s": {"electrons_per_atom": 1.8, "centre_eV": -8.21, "lower_mark_eV": -8.5, "upper_mark_eV": -7.3}, "Sb 5p": {"electrons_per_atom": 4.9, "centre_eV": -1.27, "lower_mark_eV": -2.7, "upper_mark_eV": -0.5}}, "shares_within_0.3_eV_of_the_valence_band_top_percent": {"Sb 5p": 89, "Sr 4d": 6, "the rest": 5}, "shares_within_0.3_eV_of_the_conduction_band_bottom_percent": {"Sr 4d": 25, "Sb 5s": 13, "Sb 5p": 9, "the rest": 53}, "shares_of_the_highest_filled_state_percent": {"Sb 5p": 91, "Sr 4d": 5, "the rest": 3}, "shares_of_the_lowest_empty_state_percent": {"Sr 4d": 20, "Sb 5s": 19, "Sb 5p": 4, "the rest": 58}}, "ground_state": {"method": "r²SCAN+rVV10", "program": "our DFT code", "energy_above_hull_meV_per_atom": 2, "magnetic_order": "none"}, "notes_on_the_results": {"notes": ["The highest energy at which K 3p holds most of the states is −14.60 eV, and the next band begins 5.70 eV above that.", "The rest of the states lies in shells that aren't named, such as most elements' outer s, or in no orbital, as between the atoms. At the conduction-band bottom it is so large that the named shells are a poor description. Most metals' empty p shells aren't projected on, so their neighbours' counts and shares take in part of that weight."]}, "run_times": {"this_property": ["Our DFT code, r²SCAN+rVV10 single point with density of states, 2 runs (12 atoms, 45 k-points, 462-point k-mesh for the density of states): 42 to 76 s each on 16 vCPUs.", "Of these, the runs added for the analysis of the shells (methods run: r²SCAN+rVV10) used 11 vCPU-minutes.", "Of these, the runs added for the analysis of the band edges (methods run: r²SCAN+rVV10) used 20 vCPU-minutes.", "A calculation may also rest on runs that weren't added for it."]}}